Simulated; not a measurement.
{"formula": "CaV2O6", "space_group": "C2/m", "property": "Seebeck coefficient against doping and temperature", "of": {"carriers": "electrons"}, "method": {"name": "Boltzmann equation at a constant relaxation time, on r²SCAN's bands with spin–orbit coupling", "program": "The DFT code and BoltzTraP2 26.3.1", "known_error": "In our only tests with gaps over 1 eV in r²SCAN, on three oxides and TiCoSb, whose gaps reach 2.2 eV, it fell short of all 14 measured coefficients, typically by a third."}, "notes": ["BoltzTraP2 interpolated the bands from 391 k-points that symmetry leaves distinct, and misses further points near the edges by about 1 meV.", "Each mass is that of one parabolic band with as many electrons and the same conductivity or Seebeck coefficient.", "While one sign of carrier conducts, the coefficient depends on how the relaxation time changes with energy, and not on its length. The second set of values has scattering in proportion to the density of states, which in doped crystals missed measurements by more, nearly always falling short, and sometimes had the wrong sign.", "Doping only moves the Fermi level in the static crystal's bands, which is crude at 10²¹ per cm³. Phonon drag and polarons are left out, and whether the crystal can be so doped or so heated isn't calculated.", "The remaining notes are on the crystal's structure and ground state.", "A crystal with this formula and space group has been made, but this one began from another, predicted structure, and needn't have the same arrangement of atoms.", "In our tests on thirteen oxides of pentavalent V, the gap in r²SCAN was from 13% narrower than the measured one to 30% wider, and more often wider."], "caution": "Some of these results are doubtful; see the notes after them.", "structure": {"cell": {"a": 9.358, "b": 3.579, "c": 7.126, "beta": 111.8}, "sites": [["Ca", "2a", 0, 0, 0], ["V", "4i", 0.1883, 0, 0.6384], ["O", "4i", 0.0308, 0, 0.6928], ["O", "4i", 0.3026, 0, 0.4349], ["O", "4i", 0.3318, 0, 0.8645]], "relaxed_in": "r²SCAN", "starting_structure": "a calculated one from the Alexandria database"}, "values": {"net_doping_per_cm3": [1e+18, 1e+19, 1e+20, 1e+21], "seebeck_coefficient_microvolt_per_K": {"300 K": [-780, -582, -388, -208], "600 K": [-850, -652, -454, -256], "900 K": [-872, -674, -475, -276]}, "seebeck_coefficient_with_scattering_by_density_of_states_microvolt_per_K": {"300 K": [-638, -440, -248, -100], "600 K": [-778, -580, -383, -197], "900 K": [-833, -634, -436, -242]}, "seebeck_coefficient_by_axis_microvolt_per_K": {"best conducting": {"300 K": [-794, -596, -400, -216], "600 K": [-856, -658, -459, -261], "900 K": [-874, -676, -478, -278]}, "second": {"300 K": [-748, -550, -357, -185], "600 K": [-834, -635, -437, -241], "900 K": [-866, -667, -469, -270]}, "third": {"300 K": [-756, -558, -365, -189], "600 K": [-835, -637, -439, -242], "900 K": [-864, -666, -468, -269]}}, "conductivity_over_relaxation_time_1e18_per_ohm_m_s": {"300 K": [0.0093, 0.093, 0.92, 8.5], "600 K": [0.0066, 0.066, 0.66, 6.3], "900 K": [0.005, 0.05, 0.5, 4.8]}, "conductivity_over_relaxation_time_by_axis_1e18_per_ohm_m_s": {"best conducting": {"300 K": [0.019, 0.19, 1.9, 18], "600 K": [0.015, 0.15, 1.5, 14], "900 K": [0.011, 0.11, 1.1, 11]}, "second": {"300 K": [0.0076, 0.076, 0.74, 6.2], "600 K": [0.0045, 0.044, 0.44, 4.1], "900 K": [0.0032, 0.032, 0.32, 3.0]}, "third": {"300 K": [0.001, 0.01, 0.1, 0.87], "600 K": [0.00062, 0.0062, 0.062, 0.58], "900 K": [0.00045, 0.0045, 0.045, 0.43]}}, "fermi_level_above_the_conduction_band_bottom_eV": {"300 K": [-0.15, -0.09, -0.03, 0.03], "600 K": [-0.39, -0.27, -0.15, -0.02], "900 K": [-0.64, -0.46, -0.28, -0.1]}, "conductivity_mass_in_electron_masses": {"300 K": [3.0, 3.0, 3.1, 3.3], "600 K": [4.3, 4.3, 4.3, 4.5], "900 K": [5.6, 5.6, 5.6, 5.8]}, "seebeck_mass_in_electron_masses": {"300 K": [9.2, 9.2, 9.4, 10], "600 K": [7.9, 7.9, 7.9, 7.7], "900 K": [6.3, 6.3, 6.2, 6.0]}, "highest_power_factor_over_relaxation_time_1e10_W_per_m_K2_s": {"300 K": 37, "600 K": 41, "900 K": 37}, "doping_at_that_power_factor_per_cm3": {"300 K": 1e+21, "600 K": 1e+21, "900 K": 1e+21}, "seebeck_coefficient_at_that_power_factor_microvolt_per_K": {"300 K": -208, "600 K": -256, "900 K": -276}, "gap_of_these_bands_eV": 2.96}, "ground_state": {"method": "r²SCAN", "program": "dft", "energy_above_hull_meV_per_atom": 7, "magnetic_order": "none"}, "notes_on_the_results": {"notes": ["The bands have a gap of 2.96 eV, against a gap of 2.96 eV without spin–orbit coupling.", "Within 0.3 eV of their bottom, the conduction bands have minima at the zone-boundary point k = (1, 0, 0) (one valley), at a point near k = (0.6, 0.35, −0.42) (2 valleys, 0.06 eV higher), at the zone-boundary point k = (0.5, 0.5, 0) (2 valleys, 0.17 eV higher) and at the zone-boundary point k = (1, 0, −0.5) (one valley, 0.24 eV higher). Here k is in the reciprocal axes of the conventional cell. Valleys with a barrier of under 15 meV between them count as one.", "The values without an axis are for grains of all orientations side by side. In so low a symmetry the axes are the conductivity's principal ones, which are found anew at each doping and temperature. It can conduct under 5% as well along the third as it does at best, so the coefficient there is of little use.", "The highest power factor is sought among the dopings of 10¹⁷ to 10²¹ per cm³ that give the coefficient the carriers' own sign, and leave the Fermi level within 0.5 eV of the gap. At 300, 600 and 900 K it is still rising at one of those limits.", "The remaining notes are on the crystal's structure and ground state.", "The crystal lies 7 meV per atom above another structure of this formula, one from the Materials Project in space group C2/m too but 14% larger in volume."]}, "run_times": {"this_property": ["r²SCAN+SOC single point with band energies, 2 runs (9 atoms, 100 k-points): 15 s (bands at 128 k-points) and 32 s (bands at 303 k-points) on 16 vCPUs (AMD EPYC).", "BoltzTraP2, band interpolation and Boltzmann transport (9 atoms, 11 bands, 391 irreducible k-points): 9 s on 4 vCPUs (AMD EPYC).", "BoltzTraP2, band interpolation and search for valleys (9 atoms, 11 bands, 391 irreducible k-points): 5 s on 4 vCPUs (AMD EPYC).", "Together these used 13 vCPU-minutes."]}}